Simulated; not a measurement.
{"material": "amorphous SiO₂/largely crystalline HfO₂ with an oxide layer of 50% Ge and 50% Li, at 3.6×10¹⁴ cations/cm²", "family": "thinner and thicker dipole layers between amorphous silica and largely crystalline hafnia", "design": {"dopant": "Li", "codopant": "Ge", "share": 50, "cations": 4}, "added_cations_1e14_per_cm2": {"Ge": 1.81, "Li": 1.81}, "method": "Learned potentials made this structure. NEP89 quenched the two films, and PET-MAD relaxed them, and then, with every mass set to 25 u, melted the middle of the stack at 5000 K, held it at 3200 K for 4.5 ps, cooled it to 1400 K in 9 ps and then to 100 K, and relaxed it. r²SCAN at 500 eV (PAW, Γ point, dipole correction) then relaxed it for up to 12 steps, towards 0.12 eV/Å. Atoms tagged 0 stayed where the potentials put them, and those tagged 2 moved as one body. The undoped stacks' and crystalline oxides' values were calculated beforehand in the DFT code, with the same PAW files. A threshold shift is the vacuum step of a blank, which is the same stack with a layer of HfO₂, less this stack's. The blank's layer has as many cations as this one. What HSE06 adds to the blank is taken from a blank with eight. No cell was tested for whether bonds still join the silica to the hafnia.", "check_against_measurements": "At this dose the method failed its check. With La, Al and Y, mean shifts from the blank were 0.165 V off, where predicting no shift gives 0.166, though the three came out in the measured order. From the stack with no layer, which wasn't the check's zero, they were 0.05 V off. The measured values were interpolated or scaled from other doses, and the other elements and quantities are unchecked at this one. No measured shift was compared for Ge. No measured shift was compared for Li.", "limits": "There is no silicon channel, gate metal or fixed charge, and the layer was put at the interface by hand. The potentials have no explicit long-range electrostatics. PET-MAD's energies favour large dipoles more than r²SCAN's do, so it probably exaggerates differences between layers. The slab's free faces can set its gap. The melt's height is fixed by an assumed volume for each oxide, which the added thickness mostly repeats.", "note": "This is one small glass. Its step scatters from glass to glass by 0.6 to 1.2 V, depending on the layer, so only the mean of many is a prediction. A state's shares are as the DFT code divides it among the atoms, and another division would give other shares.", "zero_of_the_shifts": "The blank only adds HfO₂ to HfO₂, which should shift nothing, yet its vacuum step lies 0.21 ± 0.05 V from that of the stack with no layer, for an unknown cause. So the zero of these shifts is unsure by about that much, and those from the blank were mostly more negative than the measured ones.", "threshold_shift_of_all_cells_V": {"mean": -0.476, "standard_error": 0.076, "cells": 126, "mean_from_the_stack_with_no_layer": -0.257}, "r2SCAN": {"vacuum_step_hafnia_less_silica_eV": -0.356, "slab_gap_eV": 3.974, "highest_filled_state_shares": {"Si": 0.0, "O": 0.95, "Hf": 0.05, "Li": 0.0, "Ge": 0.0}, "lowest_empty_state_shares": {"Si": 0.09, "O": 0.61, "Hf": 0.08, "Li": 0.02, "Ge": 0.19}, "threshold_shift_V": -0.246, "largest_force_left_eV_per_angstrom": 0.11, "dopants": {"Ge": {"effective_coordination_number": 4.3, "oxygen_bond_angstrom": 1.785, "share_of_its_oxygens_on_Si": 0.33, "share_of_its_oxygens_on_Hf": 0.78}, "Li": {"effective_coordination_number": 3.43, "oxygen_bond_angstrom": 2.044, "share_of_its_oxygens_on_Si": 0.12, "share_of_its_oxygens_on_Hf": 0.88}}, "Si_O_Si_bridges": 45, "oxygens_on_one_Si": 6, "O_O_bonds": 0}, "structure_from_the_learned_potentials": {"cell_angstrom": [10.5, 10.5, 27.0], "elements": "Si Si O O O O O Si O O Si O O O Si O O O Si O O Si Si O O O O Si O O O O Si O Si O Si O Si O O O O O Si O Si Si Si O O Si Si O O O O O O Si O O O O O Si O Si Si O Si O O O O Hf O Hf Hf Hf O O O O O O Hf Hf Hf O O O Hf Hf Hf O O O O O Hf O O O O Hf Hf O O Hf O Hf O O O Hf Hf O O O Hf Hf O O Hf O Hf Hf O Hf O Hf O O O O O O O O O O O O O O Li O O Ge Ge O Li", "tags": "000111010100000011001001000110110001111011011111100000000101101100010110222122122112112112122112112122221111222212121212121111222122111111112222111111111", "positions_angstrom": [[7.484, 8.54, 5.999], [7.099, 0.85, 5.987], [1.597, 6.34, 5.656], [6.497, 9.635, 11.791], [4.94, 5.942, 11.381], [8.507, 0.632, 11.101], [4.735, 9.194, 8.665], [1.731, 9.062, 11.448], [6.748, 2.186, 5.121], [9.592, 2.939, 11.231], [2.865, 2.581, 6.124], [6.34, 3.605, 7.232], [8.898, 7.745, 6.046], [1.711, 3.65, 5.687], [1.023, 4.974, 6.298], [5.766, 0.5, 6.887], [10.321, 5.444, 12.339], [6.934, 7.256, 10.546], [5.43, 6.338, 5.762], [4.28, 2.982, 5.484], [6.08, 1.715, 11.561], [6.027, 9.98, 8.137], [9.657, 0.68, 7.818], [9.847, 4.622, 9.428], [5.428, 6.012, 7.378], [2.886, 7.628, 7.613], [1.308, 4.886, 7.9], [3.78, 4.815, 11.36], [1.251, 6.259, 10.15], [9.919, 5.189, 6.106], [6.616, 0.292, 9.388], [6.333, 9.416, 18.293], [6.574, 5.019, 8.014], [10.076, 2.051, 8.612], [5.82, 3.424, 5.691], [1.452, 2.956, 9.972], [6.901, 0.489, 10.958], [1.83, 2.401, 18.118], [1.149, 6.163, 11.752], [6.456, 7.503, 5.333], [3.746, 1.803, 10.326], [8.894, 8.598, 11.274], [7.07, 8.876, 7.547], [2.488, 5.36, 12.175], [6.444, 5.766, 10.85], [6.518, 4.776, 9.592], [7.372, 8.261, 11.745], [4.483, 2.011, 11.811], [9.495, 9.95, 10.577], [3.097, 2.569, 7.723], [2.08, 8.963, 5.527], [1.762, 10.338, 6.358], [2.645, 7.499, 6.009], [8.332, 1.097, 7.007], [2.472, 10.2, 7.801], [7.482, 9.965, 5.187], [10.321, 6.966, 8.057], [2.561, 8.774, 10.062], [4.007, 6.961, 5.319], [0.423, 5.738, 8.921], [2.52, 9.676, 12.67], [2.395, 1.121, 5.603], [9.474, 10.016, 8.945], [3.552, 4.344, 9.809], [0.201, 0.15, 6.687], [9.241, 6.435, 6.936], [7.943, 5.784, 7.627], [10.36, 3.1, 9.787], [3.154, 8.936, 8.535], [0.514, 10.077, 11.06], [2.963, 2.878, 9.349], [5.884, 4.93, 5.035], [5.73, 4.19, 19.949], [5.733, 7.691, 19.942], [8.258, 0.697, 20.143], [8.652, 6.408, 16.763], [8.255, 7.695, 20.14], [4.474, 0.691, 21.526], [5.732, 0.794, 17.807], [9.724, 4.193, 21.538], [3.004, 7.688, 20.133], [2.563, 4.12, 16.394], [10.136, 1.987, 16.093], [0.483, 0.704, 19.945], [1.791, 9.501, 18.318], [10.2, 7.551, 16.813], [4.475, 4.189, 21.532], [6.687, 9.076, 14.767], [1.638, 7.91, 17.084], [5.764, 2.443, 21.906], [4.405, 3.588, 12.176], [0.48, 4.191, 19.955], [9.724, 7.694, 21.527], [0.992, 4.317, 17.798], [6.222, 4.195, 17.701], [3.324, 2.437, 21.961], [1.667, 9.592, 15.74], [7.268, 4.674, 16.06], [0.516, 9.446, 21.889], [6.761, 0.369, 16.106], [1.892, 9.442, 20.422], [0.482, 7.69, 19.944], [3.008, 0.694, 20.136], [3.325, 9.439, 21.947], [7.169, 6.072, 18.299], [8.774, 0.588, 15.939], [1.089, 0.509, 17.148], [8.446, 3.816, 13.831], [8.574, 5.949, 21.96], [9.727, 0.695, 21.53], [5.735, 0.701, 19.947], [1.888, 2.441, 20.435], [1.929, 6.72, 15.389], [5.764, 9.442, 21.894], [6.985, 2.375, 18.306], [7.14, 5.943, 20.431], [3.116, 10.44, 14.358], [8.256, 4.194, 20.152], [5.128, 5.717, 14.576], [3.326, 5.944, 21.958], [5.576, 7.562, 17.855], [7.143, 9.446, 20.43], [4.769, 5.57, 17.568], [3.82, 7.732, 16.912], [3.638, 5.855, 15.868], [4.954, 2.917, 16.769], [4.473, 7.688, 21.521], [1.888, 5.938, 20.434], [8.577, 9.444, 21.958], [7.093, 5.51, 14.197], [0.514, 5.946, 21.906], [7.14, 2.445, 20.437], [3.811, 0.8, 17.439], [9.782, 10.178, 17.256], [4.789, 9.505, 14.684], [1.786, 6.038, 18.243], [7.448, 5.115, 12.0], [9.777, 4.75, 17.051], [6.848, 7.692, 16.211], [3.958, 1.273, 13.102], [8.576, 2.444, 21.965], [5.764, 5.942, 21.898], [0.516, 2.441, 21.908], [3.004, 4.19, 20.149], [8.485, 9.882, 14.417], [7.027, 7.612, 13.21], [9.305, 3.624, 15.557], [8.772, 6.404, 14.791], [1.118, 7.706, 12.177], [3.254, 2.431, 16.746], [9.068, 4.213, 12.281], [2.347, 1.539, 15.522], [0.111, 7.221, 14.702]]}, "structure_after_r2SCAN": {"cell_angstrom": [10.5, 10.5, 27.0], "elements": "Si Si O O O O O Si O O Si O O O Si O O O Si O O Si Si O O O O Si O O O O Si O Si O Si O Si O O O O O Si O Si Si Si O O Si Si O O O O O O Si O O O O O Si O Si Si O Si O O O O Hf O Hf Hf Hf O O O O O O Hf Hf Hf O O O Hf Hf Hf O O O O O Hf O O O O Hf Hf O O Hf O Hf O O O Hf Hf O O O Hf Hf O O Hf O Hf Hf O Hf O Hf O O O O O O O O O O O O O O Li O O Ge Ge O Li", "tags": "000111010100000011001001000110110001111011011111100000000101101100010110222122122112112112122112112122221111222212121212121111222122111111112222111111111", "positions_angstrom": [[7.484, 8.54, 5.999], [7.099, 0.85, 5.987], [1.597, 6.34, 5.656], [6.712, 9.614, 11.72], [5.1, 6.031, 11.296], [8.657, 0.639, 11.042], [4.735, 9.194, 8.665], [1.89, 9.093, 11.492], [6.748, 2.186, 5.121], [9.734, 2.88, 11.213], [2.865, 2.581, 6.124], [6.34, 3.605, 7.232], [8.898, 7.745, 6.046], [1.711, 3.65, 5.687], [1.023, 4.974, 6.298], [5.766, 0.5, 6.887], [10.51, 5.412, 12.23], [7.15, 7.236, 10.474], [5.43, 6.338, 5.762], [4.28, 2.982, 5.484], [6.261, 1.736, 11.48], [6.027, 9.98, 8.137], [9.657, 0.68, 7.818], [9.909, 4.622, 9.46], [5.428, 6.012, 7.378], [2.886, 7.628, 7.613], [1.308, 4.886, 7.9], [3.949, 4.896, 11.263], [1.316, 6.34, 10.1], [9.919, 5.189, 6.106], [6.692, 0.286, 9.347], [7.063, 9.587, 18.095], [6.574, 5.019, 8.014], [10.076, 2.051, 8.612], [5.82, 3.424, 5.691], [1.541, 2.96, 9.936], [7.056, 0.486, 10.899], [2.501, 2.55, 17.986], [1.299, 6.208, 11.703], [6.456, 7.503, 5.333], [3.908, 1.876, 10.229], [9.121, 8.591, 11.181], [7.07, 8.876, 7.547], [2.661, 5.428, 12.075], [6.617, 5.77, 10.83], [6.591, 4.752, 9.585], [7.612, 8.253, 11.648], [4.674, 2.091, 11.688], [9.686, 9.977, 10.566], [3.097, 2.569, 7.723], [2.08, 8.963, 5.527], [1.762, 10.338, 6.358], [2.645, 7.499, 6.009], [8.332, 1.097, 7.007], [2.472, 10.2, 7.801], [7.482, 9.965, 5.187], [10.321, 6.966, 8.057], [2.614, 8.762, 10.059], [4.007, 6.961, 5.319], [0.452, 5.759, 8.929], [2.8, 9.638, 12.654], [2.395, 1.121, 5.603], [9.603, 10.008, 8.936], [3.629, 4.416, 9.726], [0.201, 0.15, 6.687], [9.241, 6.435, 6.936], [7.943, 5.784, 7.627], [10.45, 3.092, 9.764], [3.154, 8.936, 8.535], [0.686, 10.137, 11.106], [3.048, 2.932, 9.321], [5.884, 4.93, 5.035], [6.494, 4.375, 19.774], [6.496, 7.875, 19.768], [9.021, 0.882, 19.968], [9.291, 6.559, 16.597], [9.018, 7.88, 19.965], [5.237, 0.875, 21.352], [6.466, 0.972, 17.645], [10.487, 4.377, 21.363], [3.767, 7.872, 19.958], [3.206, 4.228, 16.249], [10.742, 2.112, 15.861], [1.247, 0.888, 19.77], [2.47, 9.708, 18.161], [10.807, 7.731, 16.7], [5.239, 4.373, 21.357], [7.217, 9.232, 14.626], [2.242, 8.067, 17.009], [6.527, 2.627, 21.731], [4.623, 3.669, 12.033], [1.243, 4.375, 19.78], [10.487, 7.878, 21.352], [1.652, 4.474, 17.636], [6.844, 4.372, 17.598], [4.088, 2.621, 21.786], [2.129, 9.732, 15.643], [7.896, 4.859, 15.989], [1.279, 9.63, 21.714], [7.407, 0.531, 15.883], [2.656, 9.626, 20.247], [1.245, 7.874, 19.77], [3.771, 0.878, 19.961], [4.088, 9.623, 21.772], [7.842, 6.263, 18.149], [9.412, 0.687, 15.673], [1.631, 0.686, 17.071], [8.748, 3.862, 13.8], [9.338, 6.133, 21.785], [10.491, 0.879, 21.355], [6.498, 0.885, 19.772], [2.652, 2.625, 20.26], [2.532, 6.913, 15.296], [6.527, 9.626, 21.719], [7.704, 2.564, 18.13], [7.903, 6.128, 20.257], [3.554, 10.48, 14.278], [9.019, 4.378, 19.977], [5.635, 5.8, 14.497], [4.089, 6.128, 21.783], [6.215, 7.744, 17.709], [7.906, 9.63, 20.255], [5.401, 5.761, 17.485], [4.438, 7.923, 16.808], [4.205, 6.01, 15.819], [5.595, 3.094, 16.665], [5.236, 7.872, 21.347], [2.651, 6.122, 20.259], [9.34, 9.629, 21.783], [7.594, 5.663, 14.163], [1.278, 6.13, 21.731], [7.903, 2.629, 20.262], [4.553, 0.947, 17.318], [10.315, 10.368, 17.129], [5.321, 9.702, 14.512], [2.496, 6.178, 18.063], [7.657, 5.122, 11.943], [10.452, 4.916, 16.88], [7.408, 7.808, 16.013], [4.108, 1.355, 12.946], [9.34, 2.628, 21.791], [6.527, 6.127, 21.724], [1.279, 2.625, 21.734], [3.768, 4.374, 19.974], [9.053, 9.915, 14.202], [7.409, 7.655, 13.138], [9.841, 3.758, 15.458], [9.352, 6.554, 14.635], [1.257, 7.732, 12.208], [3.912, 2.531, 16.639], [9.258, 4.2, 12.209], [2.956, 1.623, 15.47], [0.708, 7.499, 14.577]]}, "run_times": ["melt and quench of 2 cells with the learned potential PET-MAD, 64 runs (153 atoms): 1,897 to 5,195 s each on 4 vCPUs (AMD EPYC, Intel Xeon).", "r²SCAN relaxation, 127 runs (153 atoms): 91 to 842 s each on 16 vCPUs (AMD EPYC, Intel Xeon).", "HSE06 single point, 4 runs (153 atoms): 380 to 517 s each on 16 vCPUs (AMD EPYC)."]}